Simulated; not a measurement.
{"property": "core-level binding energies and their shifts (XPS)", "surface": "bare cubic TaN(100), distorted", "species": "C4F8 (octafluorocyclobutane), after a reaction on the surface. It is split into C4F6 (bonded to the surface's Ta) and 2 × F (bonded to the surface's Ta). Within the adsorbate 2 C–F bonds opened.", "structure_from": "r²SCAN+rVV10 in our DFT code relaxed it, after a search with a learned potential. That search was for the whole adsorbate and met this product on the way, so other products may lie lower, and the barrier to it wasn't calculated. In that functional it lies at -5.33 eV from the clean slab and the free adsorbate.", "series": ["Core levels of the products of the adsorption of the fluorocarbons on bare cubic TaN(100), distorted, changing the carbon frame"], "slab": "The slab was cut from the bulk crystal, with 3 atomic layers. The lowest is held at the bulk's places. The best arrangements from annealing with the learned potential PET-MAD-S were at most 0.01 eV lower in DFT. Here its cell has 48 Ta, 48 N, 8 F and 4 C in all, on 1.54 nm², which makes 0.65 of the added species per nm². Real cubic TaN has vacancies. This perfect, thin slab distorts, which lifts one top N in four and lowers the energy by about 0.17 eV for each top Ta. That pattern is this cell's, not a measured one, and an adsorbate can change it. The clean face is metastable, as a rearranged form of a slab of 64 atoms lies about 0.9 eV lower in r²SCAN+rVV10.", "definition": "A binding energy is the energy that takes one electron out of that atom's core shell, with the other electrons relaxed and the nuclei held, as in the main line of an X-ray photoelectron spectrum (XPS). It counts from the Fermi level. For a shift from a gas, the clean face's work function is added. A shift is this line less the other, so that a positive one is a higher binding energy. Its initial-state part is the change in the depth of the shell's Kohn–Sham level without a hole, and its final-state part is the rest, which is negative where the hole is better screened. Satellites, multiplets and vibrations are left out.", "method": "Plane-wave PAW DFT in VASP 6.6.1, in r²SCAN, RPBE and PBEsol, all on that one structure, with a cutoff of 450 eV, real-space projectors, Gaussian smearing of 0.15 eV, a Γ-centred 3×3 mesh, and the Coulomb kernel cut off across the vacuum. The PAW files are Ta_pv, N_GW, F and C. Each energy is the difference of two self-consistent total energies, with and without the hole (ΔSCF). The hole is spherical and has no spin, and the rest of the core is frozen. The runs have no spin. The electron goes to the Fermi level. Our own classical correction, for a charge and its mirror image with the calculated dipole, takes out the repulsion of the hole's periodic images. Charges are Bader's, from critic2, and count the hole's own. They're only a rough guide to a shift, since a hole makes its atom's basin swell, and the border between two atoms of one element moves easily. So a species' gain of Bader electrons overstates what the hole draws from the slab, most of all where its atom is bonded to the surface. A bond here is a distance within about 0.4 Å of the sum of two covalent radii.", "scale": "The calculation gives only differences, so each functional is made to match one measured line of each element, which no shift depends on: F 1s at 694.31 eV in HF gas (as given by Beach, 1985); C 1s at 290.84 eV in CH4 gas (as given by Wang and Chong, 2025); Ta 4f7/2 at 21.6 eV from the Fermi level in tantalum (as given by the X-Ray Data Booklet); N 1s at 405.52 eV in NH3 gas (as given by Jana and Herbert, 2023).", "known_errors": "Our lab check was on faces of metals, clean and with atoms or small molecules. r²SCAN missed 19 measured shifts of the substrate's own top atoms by 0.07 eV on average, or 20% of their mean size (RPBE by 0.06 eV and PBEsol by 0.06 eV), and by 0.1 at most, and had the right sign in 15 of the 15 of 0.2 eV or more. It missed 34 binding energies by 0.20 eV on average, or 0.05% (RPBE by 0.26 eV and PBEsol by 0.27 eV), and by 0.7 at most. In a change of those from one species or surface to another it missed by 0.29 eV, or 23% of the changes' mean size. That met our own marks. It had no case like this one, with such a species on this sort of substrate, so these values' errors may be larger. The scale of Ta is set in a metallic crystal, and carries over to other materials less well. On such scales r²SCAN's binding energies of gases were off from measurements by -0.1 to +0.1 eV for Sn, -1.2 to -0.3 eV for Ti, -1.1 to -0.3 eV for Cr, +0.3 to +0.4 eV for Fe and +0.2 to +0.9 eV for Co (at most 0.3%), and no other element was tested. A distance between such a line and another element's has that error too, and shifts between like compounds should be surer. On the molecules by which we chose the PAW files, r²SCAN's shifts differed on average from those of all-electron PySCF, whose whole core relaxes, by 0.03 eV for F (3%; 8 molecules; 0.01 eV in the final-state part alone), 0.05 eV for C (1%; 10 molecules; 0.03 eV in the final-state part alone), 0.19 eV for Ta (6%; 3 molecules; 0.07 eV in the final-state part alone) and 0.04 eV for N (1%; 8 molecules; 0.02 eV in the final-state part alone). In tests on Al, Cu or Ru, a line moved by 0.02 eV on average and 0.07 at most with the holes twice as far apart, at the same coverage (6 holes, in PBEsol); by 0.01 eV on average and 0.02 at most with a finer k-mesh (6 holes, in PBEsol); by 0.04 eV on average and 0.14 at most with a cutoff of 600 eV and exact projectors (6 holes, in r²SCAN). At the top of a tall species the holes' distance moved one by 0.11 eV. No thicker slab of a metal was tested. No shift of a surface species from a free molecule was checked against measurements, and such a one also has the error of the face's vacuum level. The lines are for this coverage, and include the field of the species in the other cells. In three PBEsol tests outside metals, a quarter of the coverage moved a line by 0.14 to 0.37 eV, or 14 to 27% of the species' change to the vacuum level. A line also depends on its structure: bonds 0.02 Å shorter moved one molecule's Hf 4f by 0.22 eV.", "substrate": {"about": "Its own lines are of a hole in a supercell of 128 atoms of the bulk crystal, at the slab's calculated lattice. The scales' crystals have lattices of their own, so even a pure metal's line can differ a little from the one that sets its scale.", "doubt": "Ta's levels in the clean slab's middle lie 0.8 eV higher than the bulk's, from the Fermi level in r²SCAN. So the slab is probably too thin, or too distorted, and its lines and shifts may be off by as much.", "binding_energy_eV": {"Ta 4f7/2": {"r²SCAN": 24.02, "RPBE": 23.92, "PBEsol": 23.89}, "N 1s": {"r²SCAN": 398.42, "RPBE": 398.45, "PBEsol": 398.64}}, "clean_face's_work_function_eV": {"r²SCAN": 3.28, "RPBE": 3.18, "PBEsol": 3.49}, "work_function_with_the_species_in_r²SCAN_eV": 3.36}, "lines": [{"line": "F 1s", "atom": "F1", "which_is": "F, bonded to Ta of the surface", "atoms_like_it_with_itself": 2, "bond_lengths_ang": {"surface Ta": [1.92]}, "height_over_the_clean_face's_outermost_heavy_atom_ang": 1.4, "binding_energy_eV": {"r²SCAN": 684.4, "RPBE": 684.33, "PBEsol": 684.37}, "shifts": [{"from": "free C4F8's F bonded to C", "eV": {"r²SCAN": -7.04, "RPBE": -6.98, "PBEsol": -6.83}, "initial-state_part_in_r²SCAN_eV": -3.71, "final-state_part_in_r²SCAN_eV": -3.33}], "in_r²SCAN": {"bader_charge_without_and_with_the_hole_e": [-0.7, 0.0], "species'_gain_of_bader_electrons_with_the_hole": 0.35, "correction_for_the_hole's_images_already_included_eV": -0.01}}, {"line": "C 1s", "atom": "C2", "which_is": "C in C4F6, bonded to 2 F and 2 C", "atoms_like_it_with_itself": 2, "bond_lengths_ang": {"F": [1.34, 1.39], "C": [1.49, 1.57]}, "height_over_the_clean_face's_outermost_heavy_atom_ang": 2.9, "binding_energy_eV": {"r²SCAN": 291.0, "RPBE": 290.63, "PBEsol": 290.65}, "shifts": [{"from": "free C4F8's C bonded to 2 F and 2 C", "eV": {"r²SCAN": -2.82, "RPBE": -2.93, "PBEsol": -2.83}, "initial-state_part_in_r²SCAN_eV": 0.23, "final-state_part_in_r²SCAN_eV": -3.05}], "in_r²SCAN": {"bader_charge_without_and_with_the_hole_e": [1.22, 0.15], "species'_gain_of_bader_electrons_with_the_hole": 0.87, "correction_for_the_hole's_images_already_included_eV": -0.01}}, {"line": "F 1s", "atom": "F3", "which_is": "F in C4F6, bonded to C, and to Ta of the surface", "atoms_like_it_with_itself": 2, "bond_lengths_ang": {"C": [1.39], "surface Ta": [2.43]}, "height_over_the_clean_face's_outermost_heavy_atom_ang": 1.7, "binding_energy_eV": {"r²SCAN": 688.51, "RPBE": 688.21, "PBEsol": 688.22}, "shifts": [{"from": "free C4F8's F bonded to C", "eV": {"r²SCAN": -2.93, "RPBE": -3.1, "PBEsol": -2.97}, "initial-state_part_in_r²SCAN_eV": 0.18, "final-state_part_in_r²SCAN_eV": -3.11}], "in_r²SCAN": {"bader_charge_without_and_with_the_hole_e": [-0.69, -0.02], "species'_gain_of_bader_electrons_with_the_hole": 0.67, "correction_for_the_hole's_images_already_included_eV": 0.0}}, {"line": "F 1s", "atom": "F4", "which_is": "F in C4F6, bonded to C", "atoms_like_it_with_itself": 2, "bond_lengths_ang": {"C": [1.34]}, "height_over_the_clean_face's_outermost_heavy_atom_ang": 3.7, "binding_energy_eV": {"r²SCAN": 688.92, "RPBE": 688.63, "PBEsol": 688.63}, "shifts": [{"from": "free C4F8's F bonded to C", "eV": {"r²SCAN": -2.53, "RPBE": -2.68, "PBEsol": -2.56}, "initial-state_part_in_r²SCAN_eV": -0.21, "final-state_part_in_r²SCAN_eV": -2.32}], "in_r²SCAN": {"bader_charge_without_and_with_the_hole_e": [-0.66, -0.01], "species'_gain_of_bader_electrons_with_the_hole": 0.74, "correction_for_the_hole's_images_already_included_eV": -0.03}}, {"line": "F 1s", "atom": "F5", "which_is": "F in C4F6, bonded to C", "atoms_like_it_with_itself": 2, "bond_lengths_ang": {"C": [1.29]}, "height_over_the_clean_face's_outermost_heavy_atom_ang": 3.9, "binding_energy_eV": {"r²SCAN": 689.24, "RPBE": 689.0, "PBEsol": 689.02}, "shifts": [{"from": "free C4F8's F bonded to C", "eV": {"r²SCAN": -2.2, "RPBE": -2.31, "PBEsol": -2.18}, "initial-state_part_in_r²SCAN_eV": 0.18, "final-state_part_in_r²SCAN_eV": -2.38}], "in_r²SCAN": {"bader_charge_without_and_with_the_hole_e": [-0.65, 0.0], "species'_gain_of_bader_electrons_with_the_hole": 0.8, "correction_for_the_hole's_images_already_included_eV": -0.03}}, {"line": "C 1s", "atom": "C6", "which_is": "C in C4F6, bonded to F and 2 C", "atoms_like_it_with_itself": 2, "bond_lengths_ang": {"F": [1.29], "C": [1.35, 1.49]}, "height_over_the_clean_face's_outermost_heavy_atom_ang": 3.5, "binding_energy_eV": {"r²SCAN": 287.87, "RPBE": 287.65, "PBEsol": 287.78}, "shifts": [{"from": "free C4F8's C bonded to 2 F and 2 C", "eV": {"r²SCAN": -5.95, "RPBE": -5.91, "PBEsol": -5.7}, "initial-state_part_in_r²SCAN_eV": -1.97, "final-state_part_in_r²SCAN_eV": -3.98}], "in_r²SCAN": {"bader_charge_without_and_with_the_hole_e": [0.75, -0.33], "species'_gain_of_bader_electrons_with_the_hole": 0.99, "correction_for_the_hole's_images_already_included_eV": 0.0}}, {"line": "Ta 4f7/2", "atom": "Ta7", "which_is": "surface Ta bonded to 5 N, and to F of the species", "atoms_like_it_with_itself": 4, "bond_lengths_ang": {"N": [2.12, 2.14, 2.19, 2.23, 2.3], "species F": [2.43]}, "height_over_the_clean_face's_outermost_heavy_atom_ang": -0.7, "binding_energy_eV": {"r²SCAN": 24.1, "RPBE": 23.94, "PBEsol": 23.9}, "shifts": [{"from": "the substrate's own line", "eV": {"r²SCAN": 0.07, "RPBE": 0.02, "PBEsol": 0.01}, "initial-state_part_in_r²SCAN_eV": -0.05, "final-state_part_in_r²SCAN_eV": 0.12}], "in_r²SCAN": {"bader_charge_without_and_with_the_hole_e": [1.93, 1.45], "range_of_the_like_atoms'_initial-state_shifts_from_this_one_eV": [0.0, 0.15], "correction_for_the_hole's_images_already_included_eV": 0.0}}], "agreement_of_the_functionals": {"shifts_whose_sign_they_agree_on": 6, "shifts_whose_sign_they_disagree_on": 0, "other_shifts_within_0.1_eV_of_zero_in_one_or_more": 1, "their_mean_span": "0.15 eV, or 5% of the shifts' mean size"}, "clean_face's_top_atoms'_binding_energies_in_r²SCAN_eV": ["Ta bonded to 5 N, 0.7 Å deep: 23.85"], "structure": {"about": "In Å, with z along the outward normal. The atoms with lines are numbered, and the rest of the species and the slab's nearest atoms follow.", "cell_ang": [[12.409, 0.0, 0.0], [0.0, 12.409, 0.0], [0.0, 0.0, 19.0]], "atoms": ["F1 0.00 0.00 0.00", "C2 3.02 -0.73 1.52", "F3 3.19 -0.06 0.31", "F4 3.95 -0.18 2.33", "F5 0.85 0.08 2.52", "C6 1.64 -0.84 2.06", "Ta7 3.07 0.07 -2.11", "F 0.85 -3.10 2.52", "C 1.64 -2.18 2.06", "F 0.00 -3.01 0.00", "C 3.02 -2.29 1.52", "F 3.95 -2.84 2.32", "F 3.19 -2.96 0.31", "Ta 0.09 -0.05 -1.92", "Ta 0.09 -2.96 -1.92", "N 1.70 -1.50 -1.73", "N 3.13 -0.17 -4.24", "N 1.56 1.63 -1.81", "N 4.67 1.62 -1.92", "N 4.73 -1.51 -1.98", "Ta 3.07 -3.08 -2.11", "Ta 1.74 1.58 -4.10", "N 1.56 -4.64 -1.81", "Ta 4.48 1.57 -4.15", "Ta 1.43 -1.51 -4.00", "N -1.58 -1.51 -2.00", "N -1.53 1.61 -1.97", "N -1.53 -4.62 -1.97", "N 4.67 -4.63 -1.92", "Ta 4.89 -1.51 -4.16", "Ta 3.03 3.25 -2.09", "Ta 6.37 0.13 -2.09"]}, "run_times": ["the ground state of a slab in VASP, in PBEsol and then RPBE and then r²SCAN (108 atoms): 1,755 s on 16 vCPUs (Intel Xeon).", "a core hole of a slab in VASP, in PBEsol and then RPBE and then r²SCAN, 7 runs (108 atoms): 2,074 to 4,126 s each on 16 vCPUs (AMD EPYC, Intel Xeon)."]}